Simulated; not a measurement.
{"formula": "Ag2PbAlF8", "space_group": "P-1", "property": "magnetic ground state among collinear orders", "method": {"name": "r²SCAN", "program": "dft", "known_error": "On insulators without a U in our tests, it told rightly whether a magnet has a net moment or is an antiferromagnet in 124 of 135, missed measured ordered moments by 0.4 μB on average, and gave an order to 9 of 22 that really have none. Its competing phases and elements may have used any of our builds. Put on one zero, their energies agreed within 0.13 meV per atom in nine of ten, but about one magnetic run in fifty ended in another state."}, "notes": ["The moments are spins alone, and a site's is that within a sphere whose radius is about 0.4 of its atom's shortest bond.", "A label such as F3 counts that element's sites, in the structure's order.", "The values with spin–orbit coupling rest on a further run, with no atom moved and the spins started along c. All the others leave it out."], "caution": "Some of these results are doubtful; see the notes after them.", "values": {"magnetic_order": "ferromagnetic", "kind_of_order_is_decided_in_this_method": false, "net_moment_μB_per_formula_unit": 1.0, "magnetisation_T": 0.068, "site_moments_μB": {"Ag": 0.32, "F3": 0.05, "F4": 0.1}, "with_spin_orbit": {"sizes_of_spin_moments_μB": {"Ag": 0.31}, "net_spin_moment_μB_per_formula_unit": 0.98}, "without_it_on_the_same_k_points": {"sizes_of_spin_moments_μB": {"Ag": 0.32}, "net_spin_moment_μB_per_formula_unit": 1.0}, "list_of_orders": [{"order": "parallel spins", "energy_meV_per_magnetic_atom": 0}, {"order": "spins opposed in none of the Ag–Ag pairs at 3.30 Å, all at 4.69 Å, none at 5.24 Å and none at 5.88 Å", "energy_meV_per_magnetic_atom": 0.0}, {"order": "spins opposed in none of the Ag–Ag pairs at 3.30 Å, all at 4.69 Å, all at 5.24 Å and all at 5.88 Å", "energy_meV_per_magnetic_atom": 0.1}, {"order": "spins opposed in none of the Ag–Ag pairs at 3.30 Å, none at 4.69 Å, all at 5.24 Å and all at 5.88 Å", "energy_meV_per_magnetic_atom": 0.1}, {"order": "spins opposed in all of the Ag–Ag pairs at 3.30 Å, all at 4.69 Å, all at 5.24 Å and none at 5.88 Å", "energy_meV_per_magnetic_atom": 0.1}]}, "structure": {"cell": {"a": 4.685, "b": 5.237, "c": 6.975, "alpha": 93.89, "beta": 90.8, "gamma": 93.54}, "sites": [["Ag", "2i", 0.4615, 0.4844, 0.7341], ["Pb", "1a", 0, 0, 0], ["Al", "1b", 0, 0, 0.5], ["F", "2i", 0.12, 0.7889, 0.3026], ["F", "2i", 0.1529, 0.8157, 0.6819], ["F", "2i", 0.3208, 0.2141, 0.492], ["F", "2i", 0.4519, 0.26, 0.0084]], "relaxed_in": "r²SCAN", "starting_structure": "a calculated one from the Alexandria database"}, "ground_state": {"method": "r²SCAN", "program": "dft", "energy_above_hull_meV_per_atom": 65}, "notes_on_the_results": {"notes": ["By their coarse meshes of k-points, the list's energies can be several meV off.", "The lowest orders that were compared lie within 1 meV per magnetic atom of each other, so in this method the crystal would order only below about 10 K, if at all, unless other pairs of spins couple more strongly.", "The magnetic order is undecided, since the lowest states are too close to rank with confidence. One of them has opposed spins and no net moment, and the values are for another.", "This is the lowest state found from 20 collinear starts. The list's distances and energies, per Ag, are from rougher runs with fewer k-points, on the structure relaxed from parallel spins. With the full k-points, and relaxed only where that promised a gain, the best other state lies within 0.1 meV per Ag of it. The gap depends on the order: in r²SCAN and on the same k-points, another state, with opposed spins and no net moment, has a gap that is 0.15 eV wider. The list leaves out further states, from +0.2 up.", "Without a U, the gap in r²SCAN of a compound with moments on an open d shell can be several times too narrow."]}}